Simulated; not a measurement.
{"step": "Cu(P(CH3)3)(acac)* → Cu(CH3C(O)CHC(CH2)O)(P(CH3)3)* + H*", "covered_by": "C2H5*, 10 in the cell, or 5.5 a nm²", "abbreviations": {"acac": "acetylacetonate, C5H7O2"}, "face": "θ-CuAl₂(001)", "about": "Part of a network of reactions for the thermal atomic layer deposition of CuAl2 on itself. The slab was cut from the crystal at rev-vdW-DF2's lattice (a = 6.044, c = 4.870 Å), and is 7.1 Å thick, with its lowest 55% of atoms held and Al outermost. In rev-vdW-DF2 it had the lowest surface energy of 29 endings of 9 low-index faces that aren't polar, each in its smallest cell, at chemical potentials midway between those of the film's equilibria with its two neighbouring solids. In rev-vdW-DF2's tests of this slab with Cl, CO and an adatom, a finer k-mesh than the energies' moved an energy of adsorption by up to 0.07 eV (5.8%), a wider cell (where the site was the same) by 0.02 eV (1.8%), and more held layers by 0.10 eV (8.0%), where the percentages are of those energies' mean size. The film is taken to be this form of the crystal, though it may grow in another, or be amorphous.", "method": "Plane-wave PAW DFT in our DFT code. rev-vdW-DF2 made the structures and vibrations, from starts that learned potentials proposed, and r²SCAN+rVV10, optB88-vdW and RPBE are single points on those structures. optB88-vdW is close kin to rev-vdW-DF2, so their agreement shows little. RPBE has no dispersion, so it binds large fragments too weakly, to the slab and to each other. A star marks what is adsorbed. Energies are electronic, with no zero-point energy unless they say so. PET-MAD ran with D3 dispersion. The slab is Al80Cu30, with its lowest 60 atoms held, in a cell of 1.83 nm² by 27.5 Å, with a dipole correction. Its k-mesh is 2×2 shifted for structures and 3×3 for energies, which are extrapolated from a Gaussian smearing of 0.2 eV. Each energy had a search for lower electronic states. rev-vdW-DF2's also tested for a magnet, and the other methods have spin only where it found one. In a bond or a structure the slab's atoms are marked (s) and the layer's (l), and z is from the slab's highest atom under the layer alone. Atoms count as bonded within 1.22 times the sum of their covalent radii plus 0.1 Å, and hollows of different stacking aren't told apart. Wavenumbers are with the slab held still, so by the reduced mass the stretch of a bond to one of its atoms is too low, by up to about half where that atom is much the lighter. The layer is held still too, so the stretch of a heavy atom's bond to one of its light atoms can be several times too low. The layer's copies are spectators, and whatever the equation names is added to them. Every structure has that same count, which stay whole on the slab but are arranged anew, and its energy is taken against the layer alone, as its own search arranged it, which needn't be the lowest way. What is added can squeeze the spectators into the rest of a small cell, which can cost more than on a wide face at this coverage. Only a metal atom that is added, bare or in a complex, may bond to spectators, and not if one of its ligands is their like. Any other bond to one counts as another species, and so as another step. Whether such a layer would form, or last at a process's temperature, isn't tested here. Each reactant and product is at its lowest found, in a cell of its own with the whole layer. But Cu(P(CH3)3)(acac)* was sought by landing the free molecule, so a lower form may lie behind a barrier. A path may pass through such a form, and the values still count from the given one.", "the_layer_alone_in_rev-vdW-DF2": {"copies_by_their_bonds": {"C to 1 Al": 10}, "it_rebuilds_the_face": "It moves atoms of the slab by up to about 1.0 Å."}, "search": "The learned potential PET-MAD began 18 scans and 40 guesses with the bonds half made, tried tops in 112 further arrangements of the spectators, and refined the lowest. A further search put DFT's top on the clean face among the spectators. DFT tried only the lowest few paths, and a lower one may exist. Moves between sites, of the spectators too, are taken to be faster than the step.", "known_errors": ["Against 15 barriers of small molecules on Ru, Rh, Ir and NiAl, derived from measurements (three are those of functionals that match molecular beams, one of them RPBE), the mean absolute error was 0.41 eV (46% of the mean size) in rev-vdW-DF2, 0.50 (55%) in r²SCAN+rVV10, 0.35 (39%) in optB88-vdW and 0.16 (18%) in RPBE. On average rev-vdW-DF2 put the 7 from the gas 0.56 eV (77%) too low, the 5 splittings on the surface 0.29 eV (31%) too low and the 3 recombinations 0.28 eV (22%) too high. In rev-vdW-DF2, 29 differences between them of over 0.2 eV (0.87 on average) were 58% off, and 86% had the right sign. So rev-vdW-DF2 missed our pass mark (0.2 eV and 25%, with differences under 50% off and 85% right in sign). RPBE met it. Trends between faces are barely tested. No measured case had a halogen, a precursor or a large ligand, or was on Mo or a silicide.", "In all 26 whole reactions that were checked against tabulated enthalpies (of metal halides, carbonyls and RuO₄), all four methods put the way from the gaseous precursor to the film too far uphill, by a mean 1.6 to 1.9 eV a molecule (47% to 57% of the mean size). Their spread doesn't show this error, and how it's shared among the steps is unknown.", "That check is of clean faces. Among spectators only two values were checked, water's binding among O on Ru and CO's barrier to burning among O on Rh (with 0.44 of a layer, against the measured 0.5), and the mean absolute error was 0.18 eV (20% of the mean size) in rev-vdW-DF2, 0.33 (37%) in r²SCAN+rVV10, 0.18 (21%) in optB88-vdW and 0.27 (30%) in RPBE. These are too few for a pass.", "A lower arrangement may exist. A fragment that is no step's reactant has seldom had such a start.", "Of 161 random states and tops on covered faces, a search twice as long from another seed found one lower by over 0.1 eV for 29 (18%), by 1.12 eV at most, and only a higher one for 25. It found one for 1 of the 2 that had none.", "In 14 random cases with no spin in the narrower cells, VASP's r²SCAN+rVV10 gave the saddles' heights over their two ends within 0.008 eV of this program's on average (1.0% of their mean size), and 0.04 eV at worst."], "outcome": "The top is a saddle that was converged on DFT's forces, with a negative curvature along its mode. DFT relaxations from its two sides gave the structures before and after it. Those could stop at 0.05 eV/Å, so either may be a shelf and no true minimum.", "top_above_the_reactants_eV": {"covered": {"r²SCAN+rVV10": 1.03, "optB88-vdW": 1.63, "RPBE": 4.25}, "clean": {"r²SCAN+rVV10": 1.81, "optB88-vdW": 1.79, "RPBE": 1.77}}, "top_above_the_free_molecule_eV": {"covered": {"r²SCAN+rVV10": 0.22, "optB88-vdW": 0.51, "RPBE": 4.69, "signs": "agree"}, "clean": {"r²SCAN+rVV10": -2.16, "optB88-vdW": -2.19, "RPBE": 0.01}}, "rise_of_the_top_from_the_clean_face_eV": {"r²SCAN+rVV10": 2.38, "optB88-vdW": 2.7, "RPBE": 4.69, "signs": "agree"}, "rates": {"about": "By transition-state theory, at kT/h over the highest in free energy of the top and the two sides, with no tunnelling, diffusion or count of equivalent paths. Where two fragments meet, a constant is per site, and is to be multiplied by both coverages. The adsorbate's atoms vibrate harmonically on a rigid slab, with imaginary modes and those under 50 cm⁻¹ raised to that, which understates the entropy of what is loosely bound. They leave out the layer's own vibrations and the entropy of its arrangements. The products apart have no energy here, so no rise to them is counted.", "°C": [200, 300, 400], "forward": {"rev-vdW-DF2_zero_point_change_to_the_top_eV": -0.14, "rev-vdW-DF2_prefactor_over_the_top_at_300_°C_per_s": "1.1e+09", "log10_rate_constant_per_s": {"rev-vdW-DF2": [-6.2, -3.6, -1.7], "r²SCAN+rVV10": [-0.4, 1.2, 2.3], "optB88-vdW": [-6.7, -4.0, -2.1], "RPBE": [-34.6, -27.1, -21.7], "range": [34.2, 28.3, 24.0], "range_without_RPBE": [6.3, 5.2, 4.4]}}, "from_the_gas": {"about": "Of an ideal gas that is trapped at every collision, and then either leaves or takes this step, on 15 sites a nm². It assumes a free way to where the path begins, which may be a ready hole in the layer, so the real chance may be orders of magnitude lower.", "collisions_per_site_and_s_at_10_Pa": [5200.0, 4700.0, 4400.0], "log10_chance_per_collision_if_the_way_in_is_free": {"rev-vdW-DF2": [-16.6, -15.3, -14.3], "r²SCAN+rVV10": [-10.7, -10.4, -10.2], "optB88-vdW": [-13.9, -13.0, -12.4], "RPBE": [-58.4, -49.8, -43.7], "range": [47.7, 39.4, 33.5], "range_without_RPBE": [5.9, 4.9, 4.1]}}}, "in_rev-vdW-DF2": {"apart": {"Cu(P(CH3)3)(acac)*": "it lies clear of the slab"}, "along_the_path": {"before": {"eV_against_the_top_on_the_structures_mesh": -1.4, "parting_C11–H13_Å": 1.1, "bonded": "Cu to 2 Al; O to 1 Al; C to 1 Al; O to 2 Al"}, "top": {"eV_against_the_top_on_the_structures_mesh": 0.0, "parting_C11–H13_Å": 1.6, "bonded": "Cu to 2 Al; O to 1 Al; C to 2 Al; C to 1 Al; H to 2 Al; O to 2 Al; Cu to a spectator's C"}, "after": {"eV_against_the_top_on_the_structures_mesh": -0.98, "parting_C11–H13_Å": 2.81, "bonded": "Cu to 2 Al; O to 1 Al; C to 2 Al; C to 1 Al; H to 2 Al; O to 2 Al; Cu to a spectator's C"}}, "at_the_top": {"bonds_to_the_slab_Å": {"Cu1–Al(s)": [2.43, 2.62], "O7–Al(s)": [1.83], "C10–Al(s)": [2.1, 2.42], "C11–Al(s)": [2.18], "H13–Al(s)": [1.92, 1.93], "O15–Al(s)": [1.83, 1.84]}, "own_bonds_Å": {"C2–C6": 1.49, "Cu1–O7": 2.22, "C6–O7": 1.36, "C6–C8": 1.35, "C8–C10": 1.47, "C10–C11": 1.54, "C10–O15": 1.52, "Cu1–P20": 2.32, "C16–P20": 1.84, "P20–C21": 1.83, "P20–C25": 1.85}, "bader_charge_e": -3.25, "bader_charges_e": {"Cu1": -0.11, "C2": 0.03, "C6": 0.53, "O7": -1.33, "C8": -0.04, "C10": -0.21, "C11": -0.41, "O15": -1.43, "C16": -0.52, "P20": 1.49, "C21": -0.53, "C25": -0.49}, "work_function_eV": {"the_layer_alone": 4.19, "with_it": 3.45}, "wavenumbers_cm-1": "1220i 69 80 91 94 106 126 134 151 160 164 177 194 199 217 221 230 240 249 267 268 271 299 312 355 386 458 477 550 559 592 648 649 693 696 721 750 769 786 829 839 875 890 911 924 933 937 983 1009 1035 1114 1134 1179 1225 1266 1269 1290 1307 1359 1379 1396 1409 1409 1412 1417 1422 1429 1443 1628 2944 2946 2954 2958 2988 3007 3027 3029 3034 3040 3055 3063 3075 3078 3098", "to_the_nearest_spectators_Å": ["Cu1–C(l) 2.31", "H14–H(l) 1.93", "H12–H(l) 1.96", "H14–H(l) 1.97"]}}, "notes": ["Cu(P(CH3)3)(acac)* is bound differently on the clean face (Cu to 3 Al; O to 1 Al; C to 1 Al; O to 2 Al), so the two faces' values are of unlike states.", "In RPBE the reactant lies above the free molecule at this structure, so barriers and rates from that state mean little there."], "doubts": ["Some of these results are doubtful; see the notes after them."], "notes_on_the_results": {"doubts": ["Cu(P(CH3)3)(acac)*, with the layer, moves an atom of the slab by about 1.0 Å, so it doesn't simply lie on the face as that was cut.", "In rev-vdW-DF2 2 of 5 starts of Cu(P(CH3)3)(acac)* didn't stay as they were. The lowest of those became Cu(P(CH3)3)* + acac*, 0.58 eV above the given state, which may be short-lived.", "On PET-MAD 32 of 112 starts of Cu(P(CH3)3)(acac)* broke up, so it may split where it reaches the slab, as most of those starts put it in a ready hole in the layer. Its state is only the lowest that stayed whole.", "The top, with the layer, moves an atom of the slab by about 0.83 Å, so it doesn't simply lie on the face as that was cut."]}, "run_times": ["a search for a fragment's layers with the learned potential PET-MAD (250 atoms): 13,438 s on 16 vCPUs (AMD EPYC).", "anneals by molecular dynamics, and relaxations with a learned potential, and not DFT (180 atoms): 145 s on one shared H100.", "relaxations with a learned potential, and not DFT (180 atoms): 3 s on one shared H100.", "rev-vdW-DF2 relaxation of a slab in our DFT code, 5 runs (180 atoms): 148 to 1,074 s each on 16 vCPUs (AMD EPYC, Intel Xeon).", "rev-vdW-DF2 single point on a slab in our DFT code, with a search for lower electronic states, 3 runs (180 atoms): 61 to 376 s each on 16 vCPUs (AMD EPYC).", "a search for a fragment's poses with the learned potential PET-MAD (138 atoms): 2,880 s on 16 vCPUs (AMD EPYC).", "a search for a step's saddles with the learned potential PET-MAD, 3 runs (138 to 208 atoms): 1,435 to 3,978 s each on 16 vCPUs (AMD EPYC, Intel Xeon).", "a search for a fragment's poses among spectators with the learned potential PET-MAD (208 atoms): 9,232 s on 16 vCPUs (Intel Xeon).", "rev-vdW-DF2 search for a saddle and its ends in our DFT code, with the learned potential PET-MAD choosing the steps, 4 runs (208 atoms): 551 to 3,954 s each on 16 vCPUs (AMD EPYC, Intel Xeon).", "r²SCAN+rVV10 single point on a slab in our DFT code, with a search for lower electronic states (180 atoms): 336 s on 16 vCPUs (AMD EPYC).", "optB88-vdW single point on a slab in our DFT code, with a search for lower electronic states (180 atoms): 128 s on 16 vCPUs (Intel Xeon).", "RPBE single point on a slab in our DFT code, with a search for lower electronic states (180 atoms): 129 s on 16 vCPUs (AMD EPYC).", "rev-vdW-DF2 relaxation of a held top in our DFT code, with the learned potential PET-MAD choosing the steps (208 atoms): 322 s on 16 vCPUs (AMD EPYC).", "rev-vdW-DF2 single point on a slab in our DFT code, with a search for lower electronic states (208 atoms): 153 s on 32 vCPUs (AMD EPYC).", "r²SCAN+rVV10 single point on a slab in our DFT code, with a search for lower electronic states (208 atoms): 180 s on 32 vCPUs (AMD EPYC).", "optB88-vdW single point on a slab in our DFT code, with a search for lower electronic states (208 atoms): 84 s on 32 vCPUs (AMD EPYC).", "RPBE single point on a slab in our DFT code, with a search for lower electronic states (208 atoms): 55 s on 32 vCPUs (AMD EPYC).", "rev-vdW-DF2 force constants of an adsorbate by finite differences in our DFT code, 5 runs (208 atoms): 977 to 1,974 s each on 16 vCPUs (AMD EPYC, Intel Xeon)."]}